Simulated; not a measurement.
{"formula": "Cu5Au", "space_group": "Cm", "property": "optical response and colour of a metal", "method": {"name": "r²SCAN", "program": "dft", "known_error": "In our tests on 21 metals, its reflectance near 633 nm missed the measured one by 4 percentage points in the median, but by 19 to 28 in copper, TiN and AuAl₂, and in an earlier test by 38 in VN."}, "notes": ["The spectrum is that of independent particles, without local fields or spin–orbit coupling. The free electrons' damping isn't calculated, but taken as 0.1 eV. The transitions between bands are smeared by 0.1 eV, and their lifetimes, which would smooth peaks and dips, are left out.", "A reflectance is a flat surface's at normal incidence, and the colour is that of its mirror reflection in daylight. They and ε are means over polarisations. The film is free-standing and has that mean ε, and the sunlight is AM1.5G. The sphere is far smaller than the wavelength, and a value for a range is a mean over photon energy.", "r²SCAN puts the filled d bands of Cu too high, so any transitions from them begin too low, in a true metal by some tenths of an eV.", "The lowest plasmon is taken as the first energy at which ε₁ rises through zero with an ε₂ under 2, or under 5 if that zero is sharp."], "caution": "The crystal's structure or ground state is in some doubt; see the notes after the results.", "structure": {"cell": {"a": 9.605, "b": 2.678, "c": 6.131, "beta": 106.53}, "sites": [["Cu", "2a", 0, 0, 0], ["Cu", "2a", 0.0448, 0, 0.6166], ["Cu", "2a", 0.3268, 0, 0.6824], ["Cu", "2a", 0.6554, 0, 0.3527], ["Cu", "2a", 0.7035, 0, 0.9233], ["Au", "2a", 0.3718, 0, 0.2684]], "relaxed_in": "r²SCAN", "starting_structure": "a calculated one from the Alexandria database"}, "values": {"unscreened_plasma_energy_of_free_electrons_eV": 7.67, "least_unscreened_plasma_energy_over_polarisations_eV": 7.1, "polarisation_of_plasmon_and_onset": "in the direction in which the crystal conducts best", "lowest_plasmon_eV": null, "interband_onset_eV": null, "reflectance_percent": {"450 nm": 60, "550 nm": 65, "633 nm": 69, "650 nm": 69}, "permittivity_at_633_nm": {"ε1": -11, "ε2": 12}, "interband_ε2": {"0.5 eV": 89, "0.75 eV": 24, "1 eV": 9.7, "1.25 eV": 7.2, "1.5 eV": 7.7, "2 eV": 11, "3 eV": 7.6, "5 eV": 5.5}, "plasmonic_quality_−ε1/ε2_at_633_nm": 0.94, "colour_CIELAB": {"L*": 85, "a*": 0, "b*": 5, "C*": 5}, "sunlight_absorbed_by_an_opaque_piece_percent": 23, "daylight_through_a_10_nm_film_percent": 33, "width_of_hyperbolic_range_eV": 0.0, "absorption_of_a_small_sphere_in_water_um2_per_um3": {"400 to 700 nm": 24, "700 to 1350 nm": 2.7}, "mean_interband_ε2_from_800_to_2500_nm": 20}, "ground_state": {"method": "r²SCAN", "program": "dft", "energy_above_hull_meV_per_atom": 47, "magnetic_order": "none"}, "notes_on_the_results": {"notes": ["The free electrons' plasma energy is 7.67 eV (8.1 at 23° from a, 7.8 at 40° from c and 7.1 along b). The plasmon is given for light polarised in the direction in which the crystal conducts best. That polarisation's ε₁ first rises through zero at 6.96 eV, but with an ε₂ of 3.2 that is too damped to count as a plasmon. With such a loss a zero counts only if its width is under a fifth of its energy, and this one's width is 6.52 eV. That polarisation has no plasmon up to 22 eV.", "Up to 8 eV, the mean ε₂ of the transitions between bands has a local peak of 11 at 2.0 eV. For light polarised in the direction in which the crystal conducts best, the ε₂ of the transitions between bands is already over 1 at 0.3 eV, the lowest energy that is looked at, so no onset is given.", "At 633 nm, depending on the polarisation, the reflectance runs from 66 to 72%, a contrast of 6 points.", "The absorption of a small sphere of it in water has no strong, clear peak between 0.5 and 5 eV, but rises to 84 μm² per μm³ by 5 eV. The sphere's plasmon needs ε₁ near −3.5 and a small ε₂.", "From 6.95 eV to 7.41 eV, ε₁ is negative for one polarisation and positive for another. But to count as hyperbolic it has to be larger in size than ε₂ in both, and no such range is 0.05 eV wide. Within that stretch it comes nearest at 7.05 eV, where ε is −0.10 + 3.0i at 51° from a and 0.10 + 3.2i at 35° from c.", "The remaining notes are on the crystal's structure and ground state.", "Another structure of this formula, one from Alexandria in space group Cmmm, lies 37 meV per atom below the crystal."]}, "run_times": {"this_property": ["r²SCAN single point with independent-particle optics (6 atoms, 972 k-points, 84 bands, k·p interpolation between the k-points): 3.9 min on 4 vCPUs (Intel Xeon)."]}}